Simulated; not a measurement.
{"formula": "RbKPbO3", "space_group": "C2/c", "property": "band gap under pressure", "method": {"name": "r²SCAN, from cells of slightly less and more volume with the shape and atoms relaxed, at 0 K", "program": "dft", "known_error": "In our tests of r²SCAN on nine mostly stiff crystals without moments, the gap's dE/d ln V was on average 1.0 eV from the measured one and its dE/dP 7 meV per GPa, though a soft crystal's error per GPa can be many times that."}, "notes": ["The slopes leave out spin–orbit coupling, which can change them.", "The remaining notes are on the crystal's structure and ground state.", "The gap in r²SCAN is typically 20 to 30% too narrow, by our tests."], "caution": "Some of these results are doubtful; see the notes after them.", "values": {"gap_slope_with_pressure_meV_per_GPa": 39.7, "gap_slope_with_log_volume_eV": -1.41, "least_direct_gap_slope_with_log_volume_eV": -1.43, "hydrostatic_bulk_modulus_GPa": 35.5}, "structure": {"cell": {"a": 6.385, "b": 12.676, "c": 5.994, "beta": 102.37}, "sites": [["Rb", "4e", 0, 0.2499, 0.25], ["K", "4e", 0, 0.5838, 0.25], ["Pb", "4e", 0, 0.9433, 0.25], ["O", "4e", 0, 0.7829, 0.25], ["O", "8f", 0.2061, 0.0421, 0.4908]], "relaxed_in": "r²SCAN", "starting_structure": "a calculated one from the Alexandria database"}, "ground_state": {"method": "r²SCAN", "program": "dft", "energy_above_hull_meV_per_atom": 10, "band_gap_eV": 1.85, "band_gap_with_spin_orbit_eV": 1.87, "magnetic_order": "none"}, "notes_on_the_results": {"notes": ["With 2% less and more volume (steps of 0.02 in ln V), and the shape and atoms relaxed, the pressure changes by +0.75 and −0.67 GPa, which is a bulk modulus of 35.5 GPa. Each 1% of volume changes a by 0.44%, b by 0.23% and c by 0.20%, and the angles too.", "The r²SCAN gap changes by +28 meV when squeezed and by −28 meV when stretched, so dE/d ln V is −1.41 eV and dE/dP is 39.7 meV per GPa.", "The least direct gap changes by +29 meV when squeezed and by −28 meV when stretched, so its dE/d ln V is −1.43 eV and its dE/dP is 40.4 meV per GPa.", "Its elastic constants didn't settle whether the structure is mechanically stable, and these results are for it with its symmetry kept."]}, "run_times": {"this_property": ["r²SCAN relaxation in a fixed cell, 9 runs (12 atoms, 192 k-points): from 14 s (3 steps) to 36 s (4 steps) on 16 vCPUs (Intel Xeon), summing to 3.2 min.", "r²SCAN single point with band energies, 3 runs (12 atoms, bands at 62 k-points): from 22 s to 23 s (both of those: 45 k-points) on 4 vCPUs (Intel Xeon), summing to 67 s.", "Together these used 55 vCPU-minutes."]}}